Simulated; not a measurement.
{"material": "amorphous SiO₂/largely crystalline HfO₂ with an oxide layer of 75% Tc and 25% Te", "family": "dipole layers between amorphous silica and largely crystalline hafnia", "design": {"dopant": "Te", "codopant": "Tc", "share": 75}, "added_cations_1e14_per_cm2": {"Tc": 5.44, "Te": 1.81}, "method": "Learned potentials made this structure. NEP89 quenched the two films, and PET-MAD relaxed them, and then, with every mass set to 25 u, melted the middle of the stack at 5000 K, held it at 3200 K for 4.5 ps, cooled it to 1400 K in 9 ps and then to 100 K, and relaxed it. r²SCAN at 500 eV (PAW, Γ point, dipole correction) then relaxed it for up to 12 steps, towards 0.12 eV/Å. Atoms tagged 0 stayed where the potentials put them, and those tagged 2 moved as one body. The undoped stacks' and crystalline oxides' values were calculated beforehand in the DFT code, with the same PAW files. A threshold shift is the vacuum step of a blank, which is the same stack with a layer of HfO₂, less this stack's. In trials with Tc alone, no chain of bonds joined the silica to the hafnia in 8 of 11 cells. The shift of such a cell is that of two separate faces with the oxide between them, and not of a bonded gate stack.", "check_against_measurements": "This method missed its check: for six elements, differences between mean shifts were 0.32 V off, where 0.25 was allowed and predicting no change gives 0.44. That supports a large change's direction, and not its size. The other quantities are unchecked. No measured shift was compared for Tc. No measured shift was compared for Te.", "limits": "There is no silicon channel, gate metal or fixed charge, and the layer was put at the interface by hand. The potentials have no explicit long-range electrostatics. PET-MAD's energies favour large dipoles more than r²SCAN's do, so it probably exaggerates differences between layers. The slab's free faces can set its gap. The melt's height is fixed by an assumed volume for each oxide, which the added thickness mostly repeats.", "note": "This is one small glass. Its step scatters from glass to glass by 0.6 to 1.2 V, depending on the layer, so only the mean of many is a prediction. A state's shares are as the DFT code divides it among the atoms, and another division would give other shares.", "zero_of_the_shifts": "The blank only adds HfO₂ to HfO₂, which should shift nothing, yet its vacuum step lies 0.26 ± 0.05 V from that of the stack with no layer, for an unknown cause. So the zero of these shifts is unsure by about that much, and those from the blank were mostly more negative than the measured ones.", "r2SCAN": {"vacuum_step_hafnia_less_silica_eV": -2.041, "slab_gap_eV": 1.055, "highest_filled_state_shares": {"O": 0.84, "Si": 0.0, "Hf": 0.04, "Tc": 0.02, "Te": 0.1}, "lowest_empty_state_shares": {"O": 0.47, "Si": 0.0, "Hf": 0.04, "Tc": 0.49, "Te": 0.0}, "threshold_shift_V": 0.939, "largest_force_left_eV_per_angstrom": 1.813, "dopants": {"Tc": {"effective_coordination_number": 3.93, "oxygen_bond_angstrom": 1.731, "share_of_its_oxygens_on_Si": 0.0, "share_of_its_oxygens_on_Hf": 0.44}, "Te": {"effective_coordination_number": 3.57, "oxygen_bond_angstrom": 1.962, "share_of_its_oxygens_on_Si": 0.14, "share_of_its_oxygens_on_Hf": 0.86}}, "Si_O_Si_bridges": 47, "oxygens_on_one_Si": 2, "O_O_bonds": 0}, "structure_from_the_learned_potentials": {"cell_angstrom": [10.5, 10.5, 32.0], "elements": "O Si O Si O O Si Si O Si O Si O O O O Si O O O O Si Si O O O Si O O O O O Si O O O O Si O O O O Si O O Si Si Si O O O Si O O Si O O O O O O Si Si O O O O O Si Si Si Si O O O O O Hf O Hf O Hf O O O O Hf O O O Hf O O O Hf Hf O O O O O Hf O O O Hf O O O O O Hf Hf Hf Hf Hf Hf O O Hf O O O O Hf Hf O Hf O O Hf O Hf O O O O Hf Hf Hf O O O O O Tc Te O O O O O O O Tc O O Tc O O O Tc O O Te O O O Tc O Tc O O O O O O", "tags": "110001111000001110101000011001101010100010010100000011001001111111111100121211121111221212211211111221221222122112122122212212122222111122121211111111111111111111111111111111111", "positions_angstrom": [[2.478, 10.15, 12.949], [6.84, 2.319, 11.415], [5.775, 4.204, 5.695], [0.482, 7.724, 6.339], [7.397, 4.171, 7.705], [2.871, 3.836, 10.164], [5.754, 10.2, 11.126], [2.63, 8.5, 12.833], [6.686, 3.652, 12.367], [7.151, 4.893, 6.258], [1.87, 5.605, 8.574], [2.647, 4.184, 8.584], [4.549, 8.046, 6.596], [10.038, 4.964, 7.57], [6.92, 2.626, 9.812], [6.968, 5.316, 10.537], [6.314, 6.641, 9.942], [0.224, 9.252, 5.794], [7.568, 7.687, 9.881], [6.677, 8.81, 7.709], [5.658, 1.228, 11.684], [1.114, 0.074, 6.247], [10.056, 5.0, 5.939], [2.691, 8.866, 8.5], [0.391, 0.531, 7.615], [1.08, 4.658, 11.989], [2.461, 3.824, 11.74], [0.072, 7.45, 7.914], [1.223, 1.496, 5.466], [10.179, 5.828, 10.079], [0.262, 1.096, 12.279], [8.544, 4.627, 5.434], [2.86, 9.352, 10.065], [0.797, 4.043, 5.458], [2.497, 2.254, 12.168], [3.434, 2.932, 5.75], [6.898, 10.226, 9.974], [5.918, 7.465, 7.228], [4.088, 4.281, 7.849], [10.306, 6.548, 5.456], [4.129, 7.931, 13.211], [8.363, 1.619, 7.8], [0.286, 5.98, 8.595], [9.79, 3.305, 10.867], [2.669, 10.062, 6.3], [7.259, 5.172, 12.133], [9.507, 0.617, 8.422], [7.537, 9.067, 9.055], [5.611, 6.534, 8.52], [2.092, 7.518, 6.287], [8.942, 9.605, 8.527], [4.738, 3.371, 6.653], [8.193, 1.574, 11.928], [9.856, 1.014, 9.908], [7.131, 2.637, 8.19], [1.788, 3.089, 7.712], [8.882, 5.269, 12.335], [5.706, 2.26, 7.423], [6.842, 6.506, 6.291], [6.497, 6.394, 12.948], [4.402, 9.766, 10.358], [9.659, 1.748, 11.297], [5.504, 7.624, 12.436], [5.137, 7.13, 10.928], [3.466, 4.569, 12.817], [2.402, 8.249, 11.201], [6.19, 9.104, 12.258], [2.018, 0.21, 10.435], [1.832, 0.78, 11.968], [10.1, 4.811, 11.347], [1.808, 2.898, 6.074], [3.081, 8.616, 6.934], [1.456, 5.02, 14.992], [2.031, 8.949, 26.562], [3.673, 8.041, 20.912], [5.532, 8.947, 26.557], [8.9, 5.443, 22.942], [7.159, 6.59, 22.324], [5.832, 2.561, 21.966], [3.782, 2.55, 26.124], [2.043, 1.58, 16.123], [3.764, 1.495, 22.412], [9.133, 0.24, 22.965], [1.83, 7.872, 22.571], [3.784, 4.019, 24.733], [7.284, 4.018, 24.742], [5.484, 9.263, 21.152], [2.04, 6.506, 26.506], [2.398, 5.242, 22.797], [0.281, 4.022, 24.745], [7.281, 2.545, 26.128], [5.685, 3.498, 19.21], [4.286, 5.372, 20.742], [9.031, 6.505, 26.513], [10.398, 6.977, 22.4], [2.003, 4.137, 21.105], [5.53, 7.928, 22.697], [5.564, 0.193, 22.874], [0.272, 2.933, 20.774], [2.035, 3.698, 26.553], [7.286, 1.293, 24.542], [0.18, 6.226, 19.158], [3.79, 6.548, 24.547], [0.274, 1.296, 24.547], [6.753, 7.708, 20.554], [5.534, 5.137, 25.03], [0.279, 9.268, 24.748], [7.285, 6.546, 24.551], [8.744, 8.109, 22.4], [3.78, 9.268, 24.741], [9.03, 3.697, 26.561], [8.572, 8.504, 20.309], [1.847, 6.979, 15.752], [3.783, 7.799, 26.134], [9.083, 4.245, 21.134], [0.281, 7.801, 26.141], [9.032, 5.138, 25.037], [1.992, 2.563, 22.65], [5.533, 1.254, 26.494], [7.282, 7.798, 26.138], [3.781, 1.293, 24.542], [7.909, 2.466, 17.463], [7.284, 9.265, 24.743], [5.533, 6.504, 26.507], [3.856, 6.643, 22.467], [0.28, 2.55, 26.132], [8.403, 9.611, 16.356], [5.533, 10.381, 25.024], [0.284, 6.548, 24.556], [9.03, 8.949, 26.566], [2.03, 10.385, 25.03], [5.529, 3.696, 26.554], [7.437, 1.181, 22.412], [2.011, 0.064, 22.81], [8.906, 2.737, 22.547], [3.805, 0.077, 21.003], [2.03, 1.258, 26.498], [9.03, 10.385, 25.031], [0.2, 1.622, 22.497], [2.035, 5.138, 25.031], [8.811, 7.114, 15.52], [9.028, 1.255, 26.504], [3.756, 6.007, 15.428], [5.492, 5.395, 22.944], [1.875, 10.425, 18.444], [5.385, 3.953, 20.76], [2.138, 9.252, 21.175], [1.84, 5.213, 19.423], [9.456, 4.16, 15.993], [5.909, 8.263, 16.406], [9.036, 10.279, 18.918], [7.162, 5.069, 17.108], [9.006, 7.748, 18.341], [8.376, 2.171, 20.158], [9.73, 1.262, 19.479], [5.205, 9.239, 18.979], [0.447, 8.778, 16.107], [8.476, 4.05, 17.342], [0.161, 0.429, 20.779], [4.155, 10.381, 16.786], [0.32, 5.31, 21.361], [9.36, 8.266, 16.603], [0.037, 2.005, 18.228], [5.095, 6.641, 18.331], [3.185, 4.36, 14.76], [3.102, 7.972, 17.065], [7.041, 4.748, 21.08], [7.336, 10.188, 20.99], [4.797, 8.14, 17.65], [3.564, 2.136, 18.346], [2.9, 0.876, 17.417], [0.25, 7.943, 20.455], [8.861, 6.397, 20.611], [9.375, 4.551, 18.906], [3.726, 2.98, 20.97], [0.556, 6.527, 17.244], [1.687, 7.772, 13.901]]}, "structure_after_r2SCAN": {"cell_angstrom": [10.5, 10.5, 32.0], "elements": "O Si O Si O O Si Si O Si O Si O O O O Si O O O O Si Si O O O Si O O O O O Si O O O O Si O O O O Si O O Si Si Si O O O Si O O Si O O O O O O Si Si O O O O O Si Si Si Si O O O O O Hf O Hf O Hf O O O O Hf O O O Hf O O O Hf Hf O O O O O Hf O O O Hf O O O O O Hf Hf Hf Hf Hf Hf O O Hf O O O O Hf Hf O Hf O O Hf O Hf O O O O Hf Hf Hf O O O O O Tc Te O O O O O O O Tc O O Tc O O O Tc O O Te O O O Tc O Tc O O O O O O", "tags": "110001111000001110101000011001101010100010010100000011001001111111111100121211121111221212211211111221221222122112122122212212122222111122121211111111111111111111111111111111111", "positions_angstrom": [[2.443, 10.095, 12.925], [6.847, 2.338, 11.414], [5.775, 4.204, 5.695], [0.482, 7.724, 6.339], [7.397, 4.171, 7.705], [2.837, 3.76, 10.13], [5.76, 10.224, 11.126], [2.655, 8.474, 12.71], [6.686, 3.673, 12.37], [7.151, 4.893, 6.258], [1.87, 5.605, 8.574], [2.647, 4.184, 8.584], [4.549, 8.046, 6.596], [10.038, 4.964, 7.57], [6.93, 2.638, 9.813], [6.987, 5.316, 10.523], [6.332, 6.64, 9.932], [0.224, 9.252, 5.794], [7.583, 7.684, 9.872], [6.677, 8.81, 7.709], [5.665, 1.249, 11.69], [1.114, 0.074, 6.247], [10.056, 5.0, 5.939], [2.691, 8.866, 8.5], [0.391, 0.531, 7.615], [1.142, 4.679, 12.002], [2.479, 3.785, 11.706], [0.072, 7.45, 7.914], [1.223, 1.496, 5.466], [10.197, 5.817, 10.086], [0.239, 1.045, 12.286], [8.544, 4.627, 5.434], [2.868, 9.382, 10.034], [0.797, 4.043, 5.458], [2.481, 2.227, 12.176], [3.434, 2.932, 5.75], [6.892, 10.226, 9.97], [5.918, 7.465, 7.228], [4.088, 4.281, 7.849], [10.306, 6.548, 5.456], [4.136, 7.925, 13.167], [8.363, 1.619, 7.8], [0.286, 5.98, 8.595], [9.875, 3.292, 10.886], [2.669, 10.062, 6.3], [7.286, 5.182, 12.115], [9.507, 0.617, 8.422], [7.537, 9.067, 9.055], [5.611, 6.534, 8.52], [2.092, 7.518, 6.287], [8.942, 9.605, 8.527], [4.738, 3.371, 6.653], [8.2, 1.609, 11.937], [9.836, 1.012, 9.912], [7.131, 2.637, 8.19], [1.788, 3.089, 7.712], [8.905, 5.241, 12.319], [5.706, 2.26, 7.423], [6.842, 6.506, 6.291], [6.527, 6.408, 12.926], [4.395, 9.803, 10.377], [9.666, 1.744, 11.302], [5.543, 7.639, 12.419], [5.163, 7.148, 10.92], [3.632, 4.479, 12.64], [2.426, 8.222, 11.111], [6.194, 9.132, 12.26], [1.989, 0.203, 10.437], [1.806, 0.758, 11.972], [10.15, 4.804, 11.358], [1.808, 2.898, 6.074], [3.081, 8.616, 6.934], [2.018, 4.546, 14.937], [2.149, 9.071, 25.574], [3.812, 8.213, 19.981], [5.649, 9.069, 25.57], [8.994, 5.545, 21.971], [7.291, 6.727, 21.366], [5.885, 2.693, 20.956], [3.9, 2.671, 25.136], [1.615, 1.561, 15.039], [3.959, 1.692, 21.412], [9.246, 0.366, 21.997], [1.942, 8.004, 21.592], [3.902, 4.141, 23.745], [7.401, 4.14, 23.754], [5.609, 9.407, 20.222], [2.158, 6.628, 25.518], [2.557, 5.362, 21.755], [0.398, 4.144, 23.757], [7.398, 2.667, 25.14], [5.746, 3.618, 18.13], [4.482, 5.561, 19.657], [9.148, 6.627, 25.525], [10.483, 7.098, 21.45], [2.108, 4.3, 20.047], [5.644, 8.08, 21.773], [5.696, 0.349, 21.888], [0.437, 3.042, 19.742], [2.152, 3.82, 25.566], [7.403, 1.414, 23.554], [0.191, 6.405, 18.245], [3.907, 6.669, 23.56], [0.391, 1.418, 23.559], [6.866, 7.854, 19.641], [5.652, 5.258, 24.042], [0.396, 9.389, 23.76], [7.402, 6.667, 23.563], [8.839, 8.229, 21.492], [3.898, 9.389, 23.753], [9.147, 3.818, 25.574], [8.674, 8.684, 19.353], [2.258, 6.563, 15.268], [3.9, 7.92, 25.147], [9.202, 4.333, 20.122], [0.399, 7.922, 25.154], [9.149, 5.259, 24.05], [2.153, 2.673, 21.635], [5.65, 1.375, 25.506], [7.399, 7.919, 25.15], [3.898, 1.414, 23.554], [7.738, 2.797, 16.49], [7.401, 9.386, 23.756], [5.65, 6.625, 25.52], [3.974, 6.799, 21.504], [0.397, 2.671, 25.144], [8.232, 9.748, 15.441], [5.65, 10.503, 24.037], [0.401, 6.67, 23.568], [9.147, 9.07, 25.578], [2.147, 10.506, 24.043], [5.646, 3.817, 25.567], [7.577, 1.334, 21.401], [2.117, 0.157, 21.83], [9.036, 2.872, 21.544], [3.902, 0.24, 20.041], [2.147, 1.379, 25.511], [9.147, 10.507, 24.044], [0.36, 1.772, 21.523], [2.152, 5.26, 24.044], [9.31, 7.467, 14.483], [9.145, 1.376, 25.517], [4.255, 5.757, 15.082], [5.598, 5.515, 21.921], [1.399, 11.157, 17.809], [5.488, 4.108, 19.684], [2.251, 9.409, 20.243], [1.946, 5.453, 18.457], [9.814, 3.87, 15.072], [5.71, 8.628, 15.346], [9.278, 10.428, 17.881], [7.724, 5.417, 15.766], [9.078, 7.86, 17.457], [8.582, 2.148, 19.177], [10.004, 1.371, 18.46], [5.374, 9.409, 18.031], [0.411, 9.37, 15.666], [8.705, 4.158, 16.278], [0.212, 0.521, 19.946], [3.678, 10.645, 16.148], [0.407, 5.424, 20.396], [9.431, 8.598, 15.714], [-0.146, 2.416, 17.131], [5.702, 6.781, 17.343], [3.787, 4.042, 14.551], [3.256, 7.865, 16.575], [7.144, 4.77, 20.034], [7.448, 10.33, 19.987], [5.001, 8.194, 16.808], [3.157, 2.78, 16.895], [2.434, 1.262, 16.471], [0.283, 8.084, 19.556], [8.914, 6.51, 19.733], [9.441, 4.724, 17.949], [3.835, 3.141, 19.882], [0.629, 6.705, 16.372], [1.702, 7.599, 13.689]]}, "run_times": ["melt and quench of 2 cells with the learned potential PET-MAD, 64 runs (177 atoms): 2,347 to 5,969 s each on 4 vCPUs (AMD EPYC, Intel Xeon).", "r²SCAN relaxation, 125 runs (177 atoms): 145 to 1,381 s each on 16 vCPUs (AMD EPYC, Intel Xeon).", "HSE06 single point, 3 runs (177 atoms): 746 to 1,164 s each on 16 vCPUs (AMD EPYC)."]}